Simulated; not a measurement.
{"formula": "BiSc4Te2Se", "space_group": "P2/m", "property": "relaxed structure and formation energy", "method": {"name": "r²SCAN", "program": "our DFT code", "known_error": "On compounds other than oxides and halides in our tests, it missed measured formation enthalpies by 0.06 eV per atom and volumes by 1.6% on average. Its competing phases and elements may have used any of our builds. Put on one zero, their energies agreed within 0.13 meV per atom in nine of ten, but about one magnetic run in fifty ended in another state."}, "notes": ["A learned potential took the relaxation's first steps, and DFT finished it. No distortion of lower symmetry was looked for, except any that an order of spins or orbitals brings, so the crystal may be unstable against one.", "The values with spin–orbit coupling rest on a further run, with no atom moved. All the others leave it out. In our tests on six compounds, our DFT code and VASP differed by 0.01 eV per atom on average in the coupling's effect on the formation energy.", "The hull is built from a list of measured and predicted phases of these elements, in the same method. Most of those were relaxed by a learned potential and then loosely by DFT, which in a few left the potential's cell as it was.", "In our tests the cohesive energies of 22 transition metals missed by 0.4 eV per atom on average, and a compound carries its elements' errors in proportion.", "Without spin–orbit coupling, which lowers free atoms of Tl, Pb, Bi and Po, the cohesive energy is too high.", "The states at the Fermi level are averaged over about 0.1 eV.", "A label such as Sc1 counts that element's sites, in the structure's order.", "Our list of phases has no other structure of this formula, so none was compared."], "values": {"formation_energy_eV_per_atom": -1.287, "energy_above_hull_meV_per_atom": 74, "cohesive_energy_eV_per_atom": 4.47, "band_gap_eV": 0.0, "states_at_fermi_level_per_eV_per_atom": 0.57, "unenhanced_sommerfeld_coefficient_mJ_per_K2_per_mol_of_atoms": 1.35, "density_g_per_cm3": 6.09, "volume_Å3_per_atom": 24.64, "magnetic_order": "none", "formation_energy_with_spin_orbit_eV_per_atom": -1.276, "band_gap_with_spin_orbit_eV": 0.0, "states_at_fermi_level_with_spin_orbit_per_eV_per_atom": 0.58, "dimensions_of_bonding": 3, "is_polar": false, "nearest_neighbours_Å": {"Sc–Se": 2.73, "Bi–Sc": 2.91, "Sc–Te": 2.92}, "neighbours": {"Bi": "6 Sc (4 at 2.91 and 2 at 2.92 Å) [octahedron, angles 83 to 97°]", "Sc1": "2 Se at 2.75 Å, 3 Te (1 at 2.92 and 2 at 3.08 Å), 1 Bi at 2.92 Å and 1 Sc at 3.67 Å", "Sc2": "1 Se at 2.73 Å, 2 Bi at 2.91 Å and 3 Te (2 at 2.92 and 1 at 3.10 Å) [ScSeTe₃, with angles of 86, 89, 94 and 180°]", "Te1": "6 Sc (4 at 3.08 and 2 at 3.10 Å)", "Te2": "6 Sc at 2.92 Å", "Se": "6 Sc (2 at 2.73 and 4 at 2.75 Å)"}, "lowest_mixture_of_other_formulas": [{"formula": "Sc2BiTe", "space_group": "Pbcm", "share_of_atoms": 0.5, "formation_energy_eV_per_atom": -1.113, "structure_is_from": "OQMD"}, {"formula": "Sc2TeSe", "space_group": "P6_3/mmc", "share_of_atoms": 0.5, "formation_energy_eV_per_atom": -1.611, "structure_is_by_analogy": true}], "energy_above_that_mixture_meV_per_atom": 74}, "structure": {"cell": {"a": 7.145, "b": 4.092, "c": 7.142, "beta": 109.24}, "sites": [["Bi", "1a", 0, 0, 0], ["Sc", "2m", 0.2219, 0, 0.7219], ["Sc", "2n", 0.2335, 0.5, 0.2654], ["Te", "1e", 0.5, 0.5, 0], ["Te", "1g", 0.5, 0, 0.5], ["Se", "1f", 0, 0.5, 0.5]], "relaxed_in": "r²SCAN", "before_relaxation": {"source": "a calculated one from the Alexandria database", "space_group": "P2/m", "cell": {"a": 7.153, "b": 4.098, "c": 7.169, "beta": 109.22}, "sites": [["Bi", "1a", 0, 0, 0], ["Sc", "2m", 0.2225, 0, 0.7213], ["Sc", "2n", 0.2348, 0.5, 0.2672], ["Te", "1e", 0.5, 0.5, 0], ["Te", "1g", 0.5, 0, 0.5], ["Se", "1f", 0, 0.5, 0.5]]}}, "notes_on_the_results": {"notes": ["Through its 3 Te and 2 Se, Sc1 shares edges with 8 Sc, and corners with 9 Sc (Sc–Se/Te–Sc 90 to 180°). Through its 3 Te and 1 Se, Sc2 shares edges with 5 Sc, and corners with 10 Sc (Sc–Se/Te–Sc 89 to 180°). That count leaves out Bi.", "The formation energy is relative to rhombohedral Bi, hcp Sc (ferromagnetic in r²SCAN, unlike the real metal; the moments lower that metal by about 40 meV per Sc atom), trigonal Te and trigonal Se.", "No lower state came from starting with parallel or opposed spins. The first, coarse run had moments, which died in the relaxation."]}, "run_times": {"relaxation_and_ground_state": ["The learned potential PET-MAD, first guess at the structure, which DFT may not use (8 atoms): 11 s on 4 vCPUs (AMD EPYC).", "Our DFT code, r²SCAN single point, 9 runs (8 atoms): from 9 s (54 k-points, spin-polarised) to 32 s (168 k-points, spin-polarised, light settings) on 4 vCPUs (AMD EPYC), summing to 2.8 min.", "Our DFT code, r²SCAN single point, 3 runs: from 9 s (8 atoms, 420 k-points) to 11 s (16 atoms, 100 k-points, spin-polarised, light settings) on 16 vCPUs (AMD EPYC), summing to 30 s.", "Our DFT code, r²SCAN relaxation, 2 runs (8 atoms, 224 k-points, spin-polarised, 5 steps): 18 to 28 s each on 16 vCPUs (AMD EPYC).", "Our DFT code, r²SCAN single point with band energies (8 atoms, 240 k-points, bands at 324 k-points): 12 s on 16 vCPUs (AMD EPYC).", "Our DFT code, r²SCAN single point with density of states (8 atoms, 96 k-points, 768-point k-mesh for the density of states): 9 s on 16 vCPUs (AMD EPYC).", "Our DFT code, r²SCAN+SOC single point with density of states (8 atoms, 96 k-points, 768-point k-mesh for the density of states): 26 s on 16 vCPUs (AMD EPYC).", "Together these used 45 vCPU-minutes."]}}